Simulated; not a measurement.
{"formula": "Co", "space_group": "P4_132", "property": "lattice thermal conductivity", "of": {"temperature_K": 300}, "method": {"name": "the phonons' Boltzmann equation with three-phonon, four-phonon and isotope scattering but none by electrons or spins, and wave-like tunnelling between branches, on forces from r²SCAN", "program": "The DFT code, phono3py 4.13 and FourPhonon 1.3, with our own scripts for the force constants", "known_error": "In our test on six metals, against the lattice's part in published calculations that have the electrons' scattering, three came within 15% and three were about 2 to 4 times too high, and four carbides and nitrides that we checked for their high values were 4 to 9 times too high."}, "notes": ["The conductivity is a mean over directions, for the perfect lattice as it is at 0 K, whether or not that survives to this temperature.", "The force constants were fitted to the forces in 50 randomly displaced supercells.", "The forces are those of the ferromagnetic state that was calculated, at 0 K. Heat that the spins carry is left out, and so is their scattering of phonons. That scattering would lower the lattice's part, above all where the spins are disordered.", "In r²SCAN the crystal has no gap, or one of under 0.1 eV. Heat that electrons carry, which is most of a good metal's, is left out, and so is their scattering of phonons. In our test, InAs, InSb and black phosphorus, whose calculated gaps are under 0.1 eV, came within 13% of their measured conductivities. Cu, TiC and θ-TaN came within 15% of the lattice's part in published calculations that have that scattering, but W was 4 times as high. Al was about 2 to 3.5 times as high as published even without it. TiN, HfN, TaC and NbC, which were checked for their high values, were 4 to 9 times as high as published lattice parts.", "The strongest bonds set the cubic forces' share, which says little of a loosely held atom.", "The carriers' medians are weighted by the heat that each mode carries, and that of the free path needn't be the product of the other two. These medians follow whichever modes still carry the heat, so more scattering can raise them.", "Branches are counted from the lowest at each wavevector.", "The phonons' mesh has 343 wavevectors, and a listed mode's share of the heat is that of all its equivalent wavevectors together. The modes nearest Γ also stand for the longer waves that the mesh misses, so their shares, and those of the lowest frequencies, depend on the mesh. The four-phonon rates are sampled at random, so the lifetime and share of a mode that is scattered mostly that way can be far off.", "Tunnelling between branches is in the conductivity, and is left out of the shares of the heat and of the medians.", "The grains' walls are taken to scatter every phonon.", "The heat capacity and the diffusivity too are the vibrations' alone.", "The supercells' electrons are smeared by 0.2 eV, which weakens any anomaly that comes from the Fermi surface.", "Wavevectors q are in the reciprocal axes of the conventional cell.", "The remaining notes are on the crystal's structure and ground state.", "r²SCAN can give a metal moments that are too large, or that the real one lacks, and can choose the wrong order."], "caution": "Some of these results are doubtful; see the notes after them.", "values": {"conductivity_W_per_m_K": 1.2, "isotopically_pure_conductivity_W_per_m_K": 1.2, "conductivity_in_100_nm_grains_W_per_m_K": 1.2, "frequency_below_which_heat_is_carried_in_100_nm_grains_cm-1": {"50%": 76, "90%": 240}, "percent_of_heat_by_the_lowest_three_branches_in_100_nm_grains": 42, "lattice_thermal_diffusivity_mm2_per_s": 0.35, "isochoric_heat_capacity_MJ_per_m3_K": 3.51, "heat_carriers": {"median_free_path_nm": 2.2, "median_speed_km_per_s": 1.9, "median_lifetime_ps": 0.91, "percent_of_heat_capacity_that_carries_half_the_heat": 1.4}, "frequency_below_which_heat_is_carried_cm-1": {"50%": 68, "90%": 238}, "percent_of_heat_by_frequency_cm-1": {"0 to 50": 33, "50 to 100": 29, "100 to 150": 12, "150 to 200": 11, "200 to 250": 8, "250 to 300": 5, "over 300": 2}, "percent_of_heat_by_branch": {"1": 5, "2": 26, "3": 14, "4": 4, "5": 4, "6": 8, "7 to 60": 38}, "modes_that_carry_the_most_heat": [{"branch": 2, "at": "q = (1/7, 0, 0)", "equivalent_wavevectors": 6, "frequency_cm-1": 25, "speed_km_per_s": 3.1, "lifetime_ps": 14, "percent_of_heat": 13.6}, {"branch": 6, "at": "q = (1/7, 1/7, 1/7)", "equivalent_wavevectors": 8, "frequency_cm-1": 82, "speed_km_per_s": 5.1, "lifetime_ps": 1.8, "percent_of_heat": 4.9}, {"branch": 3, "at": "q = (1/7, 0, 0)", "equivalent_wavevectors": 6, "frequency_cm-1": 44, "speed_km_per_s": 5.4, "lifetime_ps": 1.5, "percent_of_heat": 4.6}, {"branch": 5, "at": "q = (1/7, 1/7, 0)", "equivalent_wavevectors": 12, "frequency_cm-1": 67, "speed_km_per_s": 4.8, "lifetime_ps": 0.85, "percent_of_heat": 3.5}, {"branch": 2, "at": "q = (1/7, 1/7, 1/7)", "equivalent_wavevectors": 8, "frequency_cm-1": 36, "speed_km_per_s": 2.5, "lifetime_ps": 5.0, "percent_of_heat": 3.2}, {"branch": 3, "at": "q = (2/7, 1/7, 1/7)", "equivalent_wavevectors": 24, "frequency_cm-1": 54, "speed_km_per_s": 2.3, "lifetime_ps": 2.2, "percent_of_heat": 3.2}, {"branch": 2, "at": "q = (1/7, 1/7, 0)", "equivalent_wavevectors": 12, "frequency_cm-1": 34, "speed_km_per_s": 2.3, "lifetime_ps": 2.7, "percent_of_heat": 2.6}, {"branch": 3, "at": "q = (2/7, 0, 0)", "equivalent_wavevectors": 6, "frequency_cm-1": 48, "speed_km_per_s": 2.8, "lifetime_ps": 2.8, "percent_of_heat": 1.6}], "heat_capacity_weighted_anharmonic_linewidth_percent_of_frequency": 7.1, "cubic_forces_at_classical_thermal_displacements_percent_of_harmonic": 16, "four_phonon_percent_of_heat_carrying_phonons_scattering": 26, "tunnelling_percent_of_conductivity": 51}, "measured": ["Measured on Co (P63/mmc): thermal conductivity 99.2 W/(m K) (near room temperature).", "Measured on Co (hcp, P63/mmc): thermal conductivity 100 W/(m K)."], "structure": {"cell": {"a": 6.02}, "sites": [["Co", "8c", 0.0558, 0.0558, 0.0558], ["Co", "12d", 0.125, 0.1991, 0.4491]], "relaxed_in": "r²SCAN", "starting_structure": "a calculated one from the Materials Cloud three-dimensional crystals database, as copied in the data set Massive Atomic Diversity"}, "ground_state": {"method": "r²SCAN", "program": "dft", "energy_above_hull_meV_per_atom": 60, "magnetic_order": "ferromagnetic"}, "notes_on_the_results": {"notes": ["The conductivity would be 46% higher without four-phonon scattering, and unchanged in the relaxation-time approximation.", "Our own correction for the longest sound waves, which phono3py's mesh samples poorly, gives 6% of the conductivity.", "Tunnelling isn't calculated again for the mean values without four-phonon scattering, with one isotope of each element and in grains, but is held at 0.63 W/(m K).", "By the fitted force constants, the lowest optical mode at Γ is 57 cm⁻¹; and the lowest mode of the waves that double the cell, at X, is 36 cm⁻¹. Under 40 cm⁻¹ the fit can be off by tens of cm⁻¹, and can hide a weak instability. But a separate calculation by frozen waves gave 72 cm⁻¹ for the lowest optical mode at Γ and 47 cm⁻¹ for the lowest mode of the waves that double the cell. So at least one of the two calculations is off there, and the conductivity may be too.", "At 300 K its phonons are strongly damped. Heat then also shifts their frequencies, which is left out, and can change the value by a third or more.", "A separate calculation of its harmonic spectrum, by frozen waves, found no imaginary mode at its own wavevectors.", "The remaining notes are on the crystal's structure and ground state.", "The crystal lies 60 meV per atom above another structure of this formula, one from the Materials Project in space group Im-3m.", "Another structure of this formula, a measured one (COD 9010968) in space group Fm-3m, lies 54 meV per atom below the crystal."]}, "run_times": {"this_property": ["Drawing of randomly displaced supercells: 2 s on 4 vCPUs (Intel Xeon).", "r²SCAN single point, 52 runs (spin-polarised): from 2.2 min (60 atoms, 3×3×3 k-mesh) to 9.7 min (100 atoms, 18 k-points) on 16 vCPUs, summing to 4.6 h.", "r²SCAN single point, 2 runs (100 atoms, 48 k-points, spin-polarised): 5.4 to 6.1 min each on 32 vCPUs (AMD EPYC).", "phono3py and FourPhonon, phonon Boltzmann transport with three-phonon scattering and randomly sampled four-phonon processes, after a fit of force constants to given forces (20 atoms, 343 three-phonon q-points): 2.0 min on 16 vCPUs (Intel Xeon).", "Together these used 80 vCPU-hours."]}}